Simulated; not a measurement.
{"formula": "Na2Ba6Mn2Ta2O17", "space_group": "P-3m1", "property": "magnetocrystalline anisotropy and orbital moments", "method": {"name": "r²SCAN with spin–orbit coupling, in the projected form, by second variation", "program": "dft", "known_error": "Our tests hardly cover such a crystal, and so don't give its error. r²SCAN has no unique form for spins that can tilt. On 60 random magnets with small cells, in the DFT code but with older PAW data and coarser k-meshes, the spin–orbit part in its multicollinear form, which we trust less, differed from the projected form's by a median of 21%, and had the other sign for 6. In the projected form, second variation came within 10% of self-consistent runs for 56 of the 58 of those that had both."}, "notes": ["These values belong to the calculated collinear order, which may well not be the real one, and another order would have others.", "With so heavy an element, second variation can be a third off a self-consistent result.", "The anisotropy is for 0 K, and includes the dipolar energy. We haven't tested the orbital moments against measurements.", "An element's sites are numbered as they come in the structure.", "The remaining notes are on the crystal's structure and ground state.", "In our tests on oxides, the gap in r²SCAN with a U missed measured ones by 0.5 eV on average, and was about as often too wide as too narrow.", "r²SCAN+U can choose the wrong magnetic order, or give one to a crystal that really has none."], "caution": "Some of these results are doubtful; see the notes after them.", "structure": {"cell": {"a": 5.85, "c": 14.77}, "sites": [["Na", "2c", 0, 0, 0.2478], ["Ba", "1a", 0, 0, 0], ["Ba", "1b", 0, 0, 0.5], ["Ba", "2d", "1/3", "2/3", 0.1568], ["Ba", "2d", "1/3", "2/3", 0.6862], ["Mn", "2d", "1/3", "2/3", 0.396], ["Ta", "2d", "1/3", "2/3", 0.9147], ["O", "2d", "1/3", "2/3", 0.5087], ["O", "3e", 0.5, 0, 0], ["O", "6i", 0.1778, 0.8222, 0.3531], ["O", "6i", 0.1772, 0.8228, 0.8427]], "relaxed_in": "r²SCAN+U (U = 1.7 eV on Mn)", "starting_structure": "a calculated one from the Open Quantum Materials Database"}, "values": {"anisotropy_constant_MJ_per_m3": -0.017, "anisotropy_energy_meV_per_magnetic_atom": -0.023, "easy_plane_at_right_angles_to": "c", "direction_is_clear_of_the_known_error": false, "spin_magnetisation_T": 0.11, "orbital_moments_μB": {"spins along c": {"Mn": -0.021, "O1": -0.003, "O3": 0.003}, "spins along a": {"Mn": -0.02, "O1": 0.004, "O3": 0.0}}}, "ground_state": {"method": "r²SCAN+U", "program": "dft", "energy_above_hull_meV_per_atom": 0, "magnetic_order": "ferromagnetic", "kind_of_order_is_decided_in_this_method": false}, "notes_on_the_results": {"notes": ["These values may be far off, even in sign, since it is an insulator whose Mn has 2 of one spin's d orbitals, and none of the other's, over 80% full.", "Spin–orbit coupling is added to the collinear state by second variation. In r²SCAN the spin moments within atomic spheres are Mn 1.44, O1 0.05, O3 0.05 μB. This calculation leaves out the U, so its moments and gap differ from the ground state's. Without spin–orbit coupling, and on a rough k-mesh, the gap is about 2.0 eV.", "The spins come out lying in the plane at right angles to c. Along c they cost 0.0226 meV per magnetic atom more, so K = −0.0165 MJ/m³. K is less than semilocal functionals usually miss by in an insulator, so which direction is easier isn't settled.", "In meV per magnetic atom, the energy along a less that along c is made of −0.0175 from spin–orbit coupling in second variation and −0.0051 from the dipolar fields between the atoms (without a sample's shape). Half the change in each element's spin–orbit energy is Na +0.0000, Ba −0.0059, Mn −0.0110, Ta +0.0002, O −0.0006. That splits what two elements cause together equally between them, and would add up to the first part if second order were exact.", "Orbital moments are means over a site's atoms, projected on orthogonalised (Löwdin) atomic orbitals, in second variation, and positive where parallel to the atom's spin.", "The anisotropy field 2|K|/M would be 0.390 T, but no field, magnetic hardness or energy product is given as a value, since K's sign isn't settled.", "The dipolar part is summed over the spin density of the run without spin–orbit coupling. It leaves out each atom's field on itself, taking an atom to be all the points that lie nearest to it. With touching spheres as the atoms, it would be −0.0070 meV per magnetic atom, in place of −0.0051.", "In its projected form, r²SCAN sees the spin density only along the direction that is being tested, so a tilt of the spins away from that direction has no exchange field.", "The finest k-mesh has 288 points, with a smearing of 0.05 eV. The directions are compared by their free energies at that smearing. The PAW data and the cutoff, of 594 eV, are the defaults of the DFT code.", "The remaining notes are on the crystal's structure and ground state.", "The magnetic order is undecided, since the lowest states are too close to rank with confidence.", "The gap depends on the order: in r²SCAN+U and on the same k-points, another state, with opposed spins and no net moment, has a gap that is 0.11 eV wider."]}, "run_times": {"this_property": ["r²SCAN single point (29 atoms, 36 k-points, spin-polarised): 15 s on 8 vCPUs (Intel Xeon).", "NumPy and SciPy, dipolar sum over the spin density: 18 s on 8 vCPUs (Intel Xeon).", "r²SCAN single point with force-theorem magnetic anisotropy, continued from the converged state, 2 runs (29 atoms, 36 k-points, spin-polarised): 45 s and 2.1 min (288-point k-mesh for the non-self-consistent bands) on 8 vCPUs (Intel Xeon).", "Together these used 27 vCPU-minutes."]}}